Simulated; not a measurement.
{"step": "Ta((CH3)3CN)(N(CH3)2)(NH2)* + H* → Ta((CH3)3CN)(NH2)* + HN(CH3)2*", "face": "ε-TaN(10-11)", "about": "Part of a network of reactions for the thermal atomic layer deposition of TaN on itself. The slab was cut from the crystal at rev-vdW-DF2's lattice (a = 5.210, c = 2.913 Å), and is 9.2 Å thick, with its lowest 58% of atoms held and N outermost. In rev-vdW-DF2 it had the lowest surface energy of 12 endings with the film's own formula, of 4 low-index faces that aren't polar, each in its smallest cell. In rev-vdW-DF2's tests of this slab with Cl, CO and an adatom, a finer k-mesh than the energies' moved an energy of adsorption by up to 0.02 eV (0.7%), a wider cell (where the site was the same) by 0.006 eV (0.3%), and more held layers by 0.03 eV (1.1%), where the percentages are of those energies' mean size. Vibrations are taken on a rigid slab, so by the reduced mass the stretch of a bond to one of its N, other than H's, can be a quarter or more too low. The film is taken to be this form of the crystal, though it may grow in another, or be amorphous.", "method": "Plane-wave PAW DFT in our DFT code. rev-vdW-DF2 made the structures and vibrations, from starts that learned potentials proposed, and r²SCAN+rVV10, optB88-vdW and RPBE are single points on those structures. optB88-vdW is close kin to rev-vdW-DF2, so their agreement shows little, and RPBE has no dispersion, so it binds large fragments too weakly. A star marks what is adsorbed. Each fragment is alone in its cell on a clean face, where a film that grows is crowded and rough. Energies are electronic, with no zero-point energy unless they say so. The slab is Ta84N84, with its lowest 98 atoms held, in a cell of 1.96 nm² by 27.5 Å, with a dipole correction. Its k-mesh is 2×2 shifted for structures and 2×2 shifted for energies, which are extrapolated from a Gaussian smearing of 0.2 eV. Each energy had a search for lower electronic states. rev-vdW-DF2's also tested for a magnet, and the other methods have spin only where it found one. Wavenumbers are with the slab held still, so by the reduced mass the stretch of a bond to one of its atoms is too low, by up to about half where that atom is much the lighter. Reactants and products are each at their lowest found, and apart, from runs that aren't among those timed here. Atoms count as bonded within 1.22 times the sum of their covalent radii plus 0.1 Å, and hollows of different stacking aren't told apart.", "search": "The learned potential PET-MAD began 36 scans and 80 guesses with the bonds half made, and refined the lowest, which it also tried at 24 other places. Another learned potential climbed from 32 copies of the lowest tops. DFT tried 1 of the lowest paths, and a lower one may exist. Moves between sites and conformers are taken to be faster than the step. One calculator jumped between all these structures, which is the likely cause of any warning on its trajectory's energy.", "known_errors": ["Against 15 barriers of small molecules on Ru, Rh, Ir and NiAl, derived from measurements (three are those of functionals that match molecular beams, one of them RPBE), the mean absolute error was 0.41 eV (46% of the mean size) in rev-vdW-DF2, 0.50 (55%) in r²SCAN+rVV10, 0.35 (39%) in optB88-vdW and 0.16 (18%) in RPBE. On average rev-vdW-DF2 put the 7 from the gas 0.56 eV (77%) too low, the 5 splittings on the surface 0.29 eV (31%) too low and the 3 recombinations 0.28 eV (22%) too high. In rev-vdW-DF2, 29 differences between them of over 0.2 eV (0.87 on average) were 58% off, and 86% had the right sign. So rev-vdW-DF2 missed our pass mark (0.2 eV and 25%, with differences under 50% off and 85% right in sign). RPBE met it. Trends between faces are barely tested. No measured case had a halogen, a precursor or a large ligand, or was on Mo or a silicide.", "In all 26 whole reactions that were checked against tabulated enthalpies (of metal halides, carbonyls and RuO₄), all four methods put the way from the gaseous precursor to the film too far uphill, by a mean 1.6 to 1.9 eV a molecule (47% to 57% of the mean size). Their spread doesn't show this error, and how it's shared among the steps is unknown.", "A random 162 steps were searched again on PET-MAD alone, about three times as hard and from another seed. In rev-vdW-DF2 its top was over 0.1 eV lower (about 14% of a typical barrier) in 24, and that much higher in 11. Only 10 of the lower ones were converged saddles that lead to the products, and those were at most 0.5 eV lower.", "As a test of the program alone, VASP made r²SCAN+rVV10 single points on the same structures for 1099 steps of smaller fragments without spin. Its barriers differed from our DFT code's by a mean 0.004 eV (0.6% of their mean size), and by at most 0.03."], "outcome": "The top is a saddle that was converged on DFT's forces, with a negative curvature along its mode. DFT relaxations from its two sides gave the structures before and after it. Those could stop at 0.05 eV/Å, so either may be a shelf and no true minimum. It's the highest point of a path of several stages, not all of which DFT followed.", "top_above_the_reactants_eV": {"rev-vdW-DF2": 2.05, "r²SCAN+rVV10": 2.13, "optB88-vdW": 2.12, "RPBE": 2.14, "range": "0.09 eV, 4% of their mean size (0.08 eV without RPBE)"}, "reaction_energy_eV": {"rev-vdW-DF2": 0.83, "r²SCAN+rVV10": 0.91, "optB88-vdW": 0.85, "RPBE": 0.58, "range": "0.33 eV, 42% of their mean size (0.08 eV without RPBE)", "signs": "agree"}, "rates": {"about": "By transition-state theory, at kT/h over the highest in free energy of the top and the two sides, with no tunnelling, diffusion or count of equivalent paths. Where two fragments meet, a constant is per site, and is to be multiplied by both coverages. The adsorbate's atoms vibrate harmonically on a rigid slab, with imaginary modes and those under 50 cm⁻¹ raised to that, which understates the entropy of what is loosely bound.", "°C": [200, 300, 400], "forward": {"rev-vdW-DF2_zero_point_change_to_the_top_eV": -0.02, "rev-vdW-DF2_prefactor_over_the_top_at_300_°C_per_s": "4.7e+12", "log10_rate_constant_per_s": {"rev-vdW-DF2": [-8.9, -5.1, -2.5], "r²SCAN+rVV10": [-9.8, -5.9, -3.1], "optB88-vdW": [-9.7, -5.8, -3.0], "RPBE": [-9.9, -6.0, -3.2], "range": [1.0, 0.9, 0.7], "range_without_RPBE": [0.9, 0.8, 0.6]}}, "backward": {"rev-vdW-DF2_zero_point_change_to_the_top_eV": -0.18, "rev-vdW-DF2_prefactor_over_the_top_at_300_°C_per_s": "6.4e+11", "log10_rate_constant_per_s": {"rev-vdW-DF2": [0.7, 2.6, 4.0], "r²SCAN+rVV10": [0.7, 2.6, 4.0], "optB88-vdW": [0.1, 2.2, 3.6], "RPBE": [-3.0, -0.4, 1.4], "range": [3.7, 3.0, 2.6], "range_without_RPBE": [0.6, 0.4, 0.4]}}}, "in_rev-vdW-DF2": {"apart": {"Ta((CH3)3CN)(N(CH3)2)(NH2)*": "Ta to 1 N and 4 Ta; N to 1 Ta (×2)", "H*": "H to 2 Ta", "Ta((CH3)3CN)(NH2)*": "Ta to 1 N and 4 Ta; N to 1 Ta (×2)", "HN(CH3)2*": "N to 1 Ta"}, "along_the_path": {"before": {"eV_against_the_top_on_the_structures_mesh": -0.42, "parting_Ta1–N20_Å": 1.99, "forming_N20–H28_Å": 2.85, "bonded": "Ta to 1 N and 4 Ta; N to 1 Ta (×2); H to 1 N and 1 Ta"}, "top": {"eV_against_the_top_on_the_structures_mesh": 0.0, "parting_Ta1–N20_Å": 2.12, "forming_N20–H28_Å": 1.51, "bonded": "Ta to 1 N and 4 Ta; N to 1 Ta (×2); H to 1 N"}, "after": {"eV_against_the_top_on_the_structures_mesh": -0.77, "parting_Ta1–N20_Å": 2.24, "forming_N20–H28_Å": 1.05, "bonded": "Ta to 1 N and 4 Ta; N to 1 Ta (×2)"}}, "at_the_top": {"bonds_to_the_slab_Å": {"Ta1–N(s)": [2.17], "Ta1–Ta(s)": [2.72, 3.1, 3.25, 3.59], "N15–Ta(s)": [2.08], "N25–Ta(s)": [2.22], "H28–N(s)": [1.23]}, "own_bonds_Å": {"C2–C6": 1.53, "C6–C7": 1.54, "C6–C11": 1.53, "Ta1–N15": 2.0, "C6–N15": 1.51, "Ta1–N20": 2.12, "C16–N20": 1.47, "N20–C21": 1.47, "Ta1–N25": 2.16}, "bader_charge_e": -0.0, "bader_charges_e": {"Ta1": 1.67, "C2": 0.03, "C6": 0.33, "C7": 0.0, "C11": 0.01, "N15": -1.34, "C16": 0.3, "N20": -1.13, "C21": 0.28, "N25": -1.29}, "work_function_eV": {"clean": 4.27, "with_it": 3.43}, "d_band_centre_of_the_bonded_atoms_when_clean_eV": 0.9, "largest_move_of_a_slab_atom_Å": 0.19, "wavenumbers_cm-1": "953i 44 66 75 81 103 113 125 139 156 177 184 202 217 253 260 265 276 287 321 331 356 379 390 462 471 478 490 555 578 612 685 738 763 880 898 900 904 932 1014 1017 1024 1044 1079 1098 1149 1153 1202 1207 1210 1262 1339 1342 1370 1384 1414 1415 1418 1422 1426 1432 1441 1445 1446 1452 1462 1495 2849 2872 2896 2905 2919 2923 2930 2972 2983 2993 3005 3010 3013 3018 3034 3320 3410", "structure_Å": "Ta1 0.00 0.00 1.34; C2 -2.32 1.42 3.66; H3 -1.26 1.30 3.96; H4 -2.45 2.42 3.23; H5 -2.94 1.34 4.57; C6 -2.73 0.33 2.66; C7 -2.45 -1.06 3.25; H8 -3.05 -1.22 4.15; H9 -1.38 -1.16 3.54; H10 -2.70 -1.84 2.52; C11 -4.23 0.46 2.39; H12 -4.57 -0.31 1.67; H13 -4.47 1.45 1.98; H14 -4.79 0.33 3.33; N15 -1.93 0.53 1.39; C16 2.38 1.44 2.60; H17 2.84 0.51 2.25; H18 2.21 1.36 3.70; H19 3.11 2.25 2.44; N20 1.12 1.71 1.89; C21 0.52 2.94 2.43; H22 -0.46 3.14 1.97; H23 1.18 3.81 2.24; H24 0.38 2.87 3.53; N25 0.51 -2.08 1.61; H26 1.28 -2.23 2.27; H27 -0.21 -2.78 1.83; H28 1.42 2.06 0.45; Ta(s) 0.34 0.55 -1.31; Ta(s) -2.13 -1.86 -0.87; Ta(s) -2.30 1.49 -0.42; Ta(s) 1.21 -2.19 -0.49; N(s) 1.75 -0.25 0.08; N(s) 1.40 2.41 -0.72"}}, "notes": ["Whatever has over nine atoms other than H is in a wider cell than the rest. Each energy is taken against its own cell's clean slab."], "run_times": ["a search for a fragment's poses with the learned potential PET-MAD (195 atoms): 1,623 s on 16 vCPUs (AMD EPYC).", "a search for a step's saddles with the learned potential PET-MAD (196 atoms): 7,798 s on 16 vCPUs (Intel Xeon).", "rev-vdW-DF2 search for a saddle and its ends in our DFT code, with the learned potential PET-MAD choosing the steps (196 atoms): 6,445 s on 16 vCPUs (Intel Xeon).", "rev-vdW-DF2 relaxation of a slab in our DFT code (168 atoms): 202 s on 16 vCPUs (Intel Xeon).", "a run of our DFT code that needed more memory, 2 runs (168 to 196 atoms): 312 to 466 s each on 16 vCPUs (AMD EPYC, Intel Xeon).", "rev-vdW-DF2 single point on a slab in our DFT code, with a search for lower electronic states, 2 runs (168 to 196 atoms): 890 to 1,021 s each on 32 vCPUs (AMD EPYC, Intel Xeon).", "r²SCAN+rVV10 single point on a slab in our DFT code, with a search for lower electronic states, 2 runs (168 to 196 atoms): 1,000 to 2,183 s each on 16 vCPUs (Intel Xeon).", "optB88-vdW single point on a slab in our DFT code, with a search for lower electronic states, 2 runs (168 to 196 atoms): 245 to 496 s each on 16 vCPUs (AMD EPYC, Intel Xeon).", "RPBE single point on a slab in our DFT code, with a search for lower electronic states, 2 runs (168 to 196 atoms): 206 to 431 s each on 16 vCPUs (AMD EPYC, Intel Xeon).", "rev-vdW-DF2 single point on a slab in our DFT code, with a search for lower electronic states (168 atoms): 192 s on 16 vCPUs (AMD EPYC).", "searches for saddles and their ends with a learned potential, and not DFT (196 atoms): 52 s on one shared H100.", "rev-vdW-DF2 force constants of an adsorbate by finite differences in our DFT code, 5 runs (196 atoms): 3,902 to 10,574 s each on 16 vCPUs (AMD EPYC, Intel Xeon)."]}